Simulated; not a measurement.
{"formula": "LaTa4Ge2", "space_group": "Cmmm", "property": "relaxed structure and formation energy", "method": {"name": "r²SCAN", "program": "dft", "known_error": "On alloys and other crystals with few anions or none in our tests, it missed measured formation enthalpies by 0.05 eV per atom and volumes by 1.5% on average. Its competing phases and elements may have used any of our builds. Put on one zero, their energies agreed within 0.13 meV per atom in nine of ten, but about one magnetic run in fifty ended in another state."}, "notes": ["A learned potential took the relaxation's first steps, and DFT finished it. No distortion of lower symmetry was looked for, except any that an order of spins or orbitals brings, so the crystal may be unstable against one.", "The values with spin–orbit coupling rest on a further run, with no atom moved. All the others leave it out.", "The hull is built from a list of measured and predicted phases of these elements, in the same method. Most of those were relaxed by a learned potential and then loosely by DFT, which in a few left the potential's cell as it was.", "In our tests the cohesive energies of 22 transition metals missed by 0.4 eV per atom on average, and a compound carries its elements' errors in proportion.", "The states at the Fermi level are averaged over about 0.1 eV.", "A label such as Ta1 counts that element's sites, in the structure's order.", "The formation energy is relative to double hcp La, bcc Ta and diamond Ge.", "Our list of phases has no other structure of this formula, so none was compared."], "values": {"formation_energy_eV_per_atom": -0.369, "energy_above_hull_meV_per_atom": 109, "cohesive_energy_eV_per_atom": 6.59, "band_gap_eV": 0.0, "states_at_fermi_level_per_eV_per_atom": 0.59, "unenhanced_sommerfeld_coefficient_mJ_per_K2_per_mol_of_atoms": 1.4, "density_g_per_cm3": 12.01, "volume_Å3_per_atom": 19.92, "magnetic_order": "none", "formation_energy_with_spin_orbit_eV_per_atom": -0.373, "band_gap_with_spin_orbit_eV": 0.0, "states_at_fermi_level_with_spin_orbit_per_eV_per_atom": 0.62, "dimensions_of_bonding": 3, "is_polar": false, "nearest_neighbours_Å": {"Ge–Ge": 2.61, "Ta–Ge": 2.64, "La–Ge": 3.17}, "neighbours": {"La": "8 Ge at 3.17 Å, 8 Ta (4 at 3.58 and 4 at 3.85 Å) and 2 La at 3.75 Å", "Ta1": "2 Ge at 2.64 Å, 8 Ta (4 at 2.89, 2 at 2.94 and 2 at 3.07 Å) and 2 La at 3.85 Å [2 more Ta at 3.75 Å]", "Ta2": "2 Ge at 2.80 Å, 8 Ta (4 at 2.89, 2 at 2.94 and 2 at 3.23 Å) and 2 La at 3.58 Å", "Ge": "1 Ge at 2.61 Å, 4 Ta (2 at 2.64 and 2 at 2.80 Å) and 4 La at 3.17 Å"}, "lowest_mixture_of_other_formulas": [{"formula": "Ta3Ge", "space_group": "P4_2/n", "share_of_atoms": 0.714, "formation_energy_eV_per_atom": -0.329, "structure_is_from": "the Materials Project"}, {"formula": "La4Ge3", "space_group": "I-43d", "share_of_atoms": 0.25, "formation_energy_eV_per_atom": -0.974, "structure_is_by_analogy": true}, {"formula": "Ta", "space_group": "P-42_1m", "share_of_atoms": 0.036, "formation_energy_eV_per_atom": -0.01, "lies_below_the_elements_reference": true, "structure_is_from": "the Materials Project"}], "energy_above_that_mixture_meV_per_atom": 109}, "structure": {"cell": {"a": 4.389, "b": 16.936, "c": 3.751}, "sites": [["La", "2a", 0, 0, 0], ["Ta", "4i", 0, 0.3133, 0], ["Ta", "4j", 0, 0.1799, 0.5], ["Ge", "4j", 0, 0.4231, 0.5]], "relaxed_in": "r²SCAN", "before_relaxation": {"source": "a calculated one from the Alexandria database", "space_group": "Cmmm", "cell": {"a": 4.439, "b": 16.989, "c": 3.732}, "sites": [["La", "2a", 0, 0, 0], ["Ta", "4i", 0, 0.3122, 0], ["Ta", "4j", 0, 0.1792, 0.5], ["Ge", "4j", 0, 0.4234, 0.5]]}}, "notes_on_the_results": {"notes": ["No lower state came from starting with parallel or opposed spins."]}, "run_times": {"relaxation_and_ground_state": ["The learned potential PET-MAD, first guess at the structure, which DFT may not use (7 atoms): 12 s on 4 vCPUs (AMD EPYC).", "r²SCAN single point, 8 runs (7 atoms): from 9 s (280 k-points, light settings) to 21 s (280 k-points, spin-polarised, light settings) on 4 vCPUs, summing to 1.9 min.", "r²SCAN single point, 4 runs (14 atoms, spin-polarised, light settings): from 11 s to 19 s (both of those: 144 k-points) on 16 vCPUs (AMD EPYC), summing to 53 s.", "r²SCAN relaxation (7 atoms, 270 k-points, 6 steps): 9 s on 16 vCPUs (AMD EPYC).", "r²SCAN single point with band energies (7 atoms, 324 k-points, bands at 270 k-points): 11 s on 16 vCPUs (AMD EPYC).", "r²SCAN single point with density of states (7 atoms, 160 k-points, 1,280-point k-mesh for the density of states): 22 s on 4 vCPUs (AMD EPYC).", "r²SCAN+SOC single point with density of states (7 atoms, 160 k-points, 1,280-point k-mesh for the density of states): 26 s on 16 vCPUs (AMD EPYC).", "Together these used 36 vCPU-minutes."]}}